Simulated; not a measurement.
{"formula": "KPaVO4", "space_group": "Imma", "property": "band gap", "method": {"name": "HSE06, without phonons or spin–orbit coupling, but for the values that name the coupling", "program": "dft", "known_error": "In our tests on seven magnetic oxides of Ti or V, HSE06's gap was 0.9 to 2.2 eV wider than the measured one."}, "notes": ["Excitations within a partly filled d shell can absorb light far below this gap.", "That is with the moments along c, and is only an estimate, since a magnet's band edges may be other states in the two methods.", "Coordinates of k are in the reciprocal axes of the conventional cell.", "The remaining notes are on the crystal's structure and ground state.", "Few compounds of Pa have been made, so a missing competing phase is likelier than usual.", "r²SCAN+U can choose the wrong magnetic order, or give one to a crystal that really has none."], "structure": {"cell": {"a": 6.942, "b": 7.257, "c": 8.787}, "sites": [["K", "4e", 0, 0.25, 0.6273], ["Pa", "4a", 0, 0, 0], ["V", "4c", 0.25, 0.25, 0.25], ["O", "8h", 0, 0.0587, 0.234], ["O", "8i", 0.1911, 0.25, 0.005]], "relaxed_in": "r²SCAN+U (U = 1 eV on V)", "starting_structure": "a calculated one from the Alexandria database"}, "values": {"band_gap_eV": 2.67, "gap_type": "direct", "valence_top_at": "zone-boundary point k = (0, 0, 1)", "conduction_bottom_at": "zone-boundary point k = (0, 0, 1)", "least_direct_gap_eV": 2.67, "band_gap_with_spin_orbit_eV": 2.57, "sizes_of_the_largest_moments_within_atomic_spheres_μB": {"V": 2.24}}, "ground_state": {"method": "r²SCAN+U", "program": "dft", "energy_above_hull_meV_per_atom": 157, "band_gap_eV": 1.38, "band_gap_with_spin_orbit_eV": 1.28, "magnetic_order": "antiferromagnetic"}, "notes_on_the_results": {"notes": ["The valence bands are as high at the zone-boundary point k = (0.5, 0, 0.5), to within 0.01 eV.", "The gap with spin–orbit coupling is HSE06's, less the 0.10 eV that the coupling takes from the gap in r²SCAN+U on this structure."]}, "run_times": {"this_property": ["HSE06 single point with band energies (14 atoms, 3×3×3 k-mesh, bands at 4 k-points, spin-polarised): 3.0 min on 16 vCPUs (Intel Xeon)."]}}